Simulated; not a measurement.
{"formula": "Mn", "space_group": "I-43m", "property": "Bader charges", "method": {"name": "r²SCAN, with Bader's analysis of the density", "program": "our DFT code", "known_error": "In our tests on over 100 crystals, our DFT code's and VASP's mean charges of an element differed by 0.01 e in the median, and by about 0.3 e at most, in perchlorates, where our DFT code's match a calculation with all the electrons."}, "notes": ["Sites are numbered by element in the order of the structure's list, and are given only where an element's atoms differ by 0.05 e or more.", "A Bader charge is not an oxidation state: in a salt it's usually smaller, and in an alloy it also counts how the atoms share the space.", "Our own script averages the atoms' charges, and gives any maximum of the density on a bond between two like atoms of a non-metal or metalloid to those atoms.", "Electrons between the atoms, as in an electride, count as an atom's unless the density has a maximum there.", "The remaining notes are on the crystal's structure and ground state.", "A real form can lie above another if it is made at high pressure or temperature. DFT can also misrank two forms, as r²SCAN puts rutile above anatase, and hcp Co above bcc.", "r²SCAN can give a metal moments that are too large, or that the real one lacks, and can choose the wrong order.", "r²SCAN's large moments on Mn made several metals' volumes over 5% too large in our tests."], "caution": "The crystal's structure or ground state is in some doubt; see the notes after the results.", "structure": {"cell": {"a": 9.396}, "sites": [["Mn", "2a", 0, 0, 0], ["Mn", "8c", 0.1697, 0.1697, 0.1697], ["Mn", "24g", 0.0966, 0.0966, 0.7104], ["Mn", "24g", 0.1417, 0.1417, 0.4574]], "relaxed_in": "r²SCAN", "starting_structure": "a measured one from the Crystallography Open Database"}, "values": {"mean_charges_e": {"Mn": 0.0}, "charges_of_unlike_sites_e": {"Mn1": 0.34, "Mn2": 0.17, "Mn3": -0.14, "Mn4": 0.06}, "mean_basin_volumes_Å3": {"Mn": 14.3}}, "ground_state": {"method": "r²SCAN", "program": "our DFT code", "energy_above_hull_meV_per_atom": 119, "magnetic_order": "ferrimagnetic"}, "notes_on_the_results": {"notes": ["The remaining notes are on the crystal's structure and ground state.", "Its volume ends 17% larger than in the measured structure from which it began, which is beyond the usual error.", "Another structure of this formula, in space group Im-3m, lies 119 meV per atom below the crystal."]}, "run_times": {"this_property": ["Our DFT code, r²SCAN single point with Bader charges (29 atoms, 6×6×6 k-mesh, spin-polarised): 84 s on 16 vCPUs (AMD EPYC)."]}}